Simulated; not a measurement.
{"formula": "Zr5S8", "space_group": "R-3m", "property": "surface energy and work function", "of": {"face": "(0 0 0 1)", "termination": "half a plane of Zr, with 3 S at 1.46 Å beneath it as cut"}, "method": {"name": "r²SCAN on a slab", "program": "dft", "known_error": "In our r²SCAN tests, work functions were 0.2 eV too low on average and up to 0.7 (37 faces of 16 crystals), and five elements' mean surface energies within 21% of measurement; compounds' are untested."}, "notes": ["The surface stress is rough: in our test on one face of a metal, it went from 0.8 to 1.9 N/m with the mesh and the thickness.", "The cut leaves half of one plane on each side, and a face that ends in a whole plane can have very different values.", "The cut breaks 6.5 Zr–S (2.58 Å) bonds per nm², for the two new faces together.", "The slab is bare and stoichiometric. A learned potential (PET-OMat) chose its cut and starting positions, from which r²SCAN relaxed it. A reconstruction may have been missed, and no other thickness was tried."], "caution": "The crystal's structure or ground state is in some doubt; see the notes after the results.", "structure": {"cell": {"a": 7.28, "c": 17.972}, "sites": [["Zr", "3a", 0, 0, 0], ["Zr", "3b", 0, 0, 0.5], ["Zr", "9d", 0.5, 0, 0.5], ["S", "6c", 0, 0, 0.2473], ["S", "18h", 0.1649, 0.8351, 0.5854]], "relaxed_in": "r²SCAN", "starting_structure": "a guess, made by putting other elements into another crystal's structure, and relaxing or resizing it with learned potentials", "slab": {"atoms": 52, "thickness_A": 12.0, "surface_cell": {"a": 7.28, "b": 12.61, "gamma": 90.0}}}, "values": {"surface_energy_J_per_m2": 0.5, "work_function_eV": 3.52, "tensile_surface_stress_averaged_over_directions_N_per_m": -0.6, "outer_atoms_move_out_from_slab_middle_A": {"Zr": -0.51}}, "ground_state": {"method": "r²SCAN", "program": "dft", "energy_above_hull_meV_per_atom": 0, "magnetic_order": "none"}, "notes_on_the_results": {"notes": ["Another cut of this face gives 0.56 J/m², as the mean of its two sides.", "The remaining notes are on the crystal's structure and ground state.", "Learned potentials relaxed some other structures of this formula and put them higher, and DFT didn't calculate them, so one may still be lower."]}, "run_times": {"this_property": ["The learned potential PET-OMat, first guess at the structure, which DFT may not use (13 atoms): 7 s on 4 vCPUs (Intel Xeon).", "The learned potential PET-OMat, screening and relaxations of candidate slabs, 3 runs (at most 112 atoms): from 43 s (1 face) to 2.3 min (13 faces) on 16 vCPUs, summing to 4.0 min.", "r²SCAN relaxation in a fixed cell, 4 runs (cell with vacuum): from 17 s (26 atoms, 25 k-points, 5 steps) to 60 s (52 atoms, 15 k-points, 6 steps) on 16 vCPUs (AMD EPYC), summing to 2.2 min.", "r²SCAN single point, 8 runs: from 13 s (26 atoms, 64 k-points, cell with vacuum) to 77 s (26 atoms, 440 k-points) on 16 vCPUs (AMD EPYC), summing to 4.9 min.", "Together these used 3.0 vCPU-hours.", "These runs were for 4 cuts of its faces together."]}}